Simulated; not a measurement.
{"formula": "UGeO4", "space_group": "I4_1/a", "property": "altermagnetism and spin splitting", "method": {"name": "r²SCAN+U (U = 1 eV on uranium)", "program": "dft", "known_error": "Its classing of a given order agreed with a second analysis for all 137 antiferromagnets in our tests, so it is as sure as the calculated order and structure."}, "notes": ["These values belong to the calculated collinear order, which may well not be the real one, and another order would have others.", "The values leave out spin–orbit coupling.", "The remaining notes are on the crystal's structure and ground state.", "The moments on uranium are the spins alone, without the orbital moment, which opposes the spin and is usually as large or larger. The real moments on uranium, and their order, may be quite different, or they may vanish.", "In our tests on UO₂, CeO₂ and CeF₃, the gap in r²SCAN+U was about 1 to 3 eV too narrow (against the measured gaps in Chen and Kaltsoyannis, J. Phys. Chem. C 126, 11426, 2022; Lukens et al., Chemical Science, 2023; and Itoh et al., Journal of Luminescence, 2009).", "With spin–orbit coupling a gap in r²SCAN+U is usually too narrow, so it needn't be nearer the real one than the gap without.", "r²SCAN+U can choose the wrong magnetic order, or give one to a crystal that really has none."], "caution": "The crystal's structure or ground state is in some doubt; see the notes after the results.", "values": {"is_altermagnet": false, "largest_spin_moment_within_a_sphere_μB": 1.71}, "structure": {"origin_choice": 2, "cell": {"a": 5.095, "c": 11.318}, "sites": [["U", "4a", 0, 0.25, 0.125], ["Ge", "4b", 0, 0.25, 0.625], ["O", "16f", 0.157, 0.0057, 0.2962]], "relaxed_in": "r²SCAN+U (U = 1 eV on uranium)", "starting_structure": "a calculated one from the Materials Project"}, "ground_state": {"method": "r²SCAN+U", "program": "dft", "energy_above_hull_meV_per_atom": 9, "magnetic_order": "antiferromagnetic"}, "notes_on_the_results": {"notes": ["In the calculated order, spins are opposed in 1/4 of the U–U pairs at 3.81 Å and in half at 5.09 Å. The real crystal's pattern can be another.", "It isn't an altermagnet, since a translation takes one spin's atoms to the other's, which makes the two spins' bands the same at every k-point. None of the orders that were searched is one.", "The remaining notes are on the crystal's structure and ground state.", "An order of the f orbitals strains the crystal by up to 0.5% and shifts atoms by up to 0.04 Å, which is averaged out in the structure that is given."]}}